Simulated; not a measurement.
{"formula": "Te2O3F2", "space_group": "P-1", "property": "Seebeck coefficient against doping and temperature", "of": {"carriers": "electrons"}, "method": {"name": "Boltzmann equation at a constant relaxation time, on r²SCAN's bands with spin–orbit coupling and without rVV10", "program": "The DFT code and BoltzTraP2 26.3.1"}, "notes": ["BoltzTraP2 interpolated the bands from 399 k-points that symmetry leaves distinct, and misses further points near the edges by about 1 meV.", "Each mass is that of one parabolic band with as many electrons and the same conductivity or Seebeck coefficient.", "The values without an axis are for grains of all orientations side by side. In so low a symmetry the axes are the conductivity's principal ones, which are found anew at each doping and temperature.", "While one sign of carrier conducts, the coefficient depends on how the relaxation time changes with energy, and not on its length. The second set of values has scattering in proportion to the density of states, which in doped crystals missed measurements by more, nearly always falling short, and sometimes had the wrong sign.", "The highest power factor is sought among the dopings of 10¹⁷ to 10²¹ per cm³ that give the coefficient the carriers' own sign, and leave the Fermi level within 0.5 eV of the gap.", "Doping only moves the Fermi level in the static crystal's bands, which is crude at 10²¹ per cm³. Phonon drag and polarons are left out, and whether the crystal can be so doped or so heated isn't calculated.", "The remaining notes are on the crystal's structure and ground state.", "The gap in r²SCAN+rVV10 is typically 20 to 30% too narrow, by our tests."], "caution": "Some of these results are doubtful; see the notes after them.", "structure": {"cell": {"a": 5.073, "b": 6.225, "c": 6.821, "alpha": 98.32, "beta": 110.6, "gamma": 92.58}, "sites": [["Te", "2i", 0.1189, 0.4026, 0.2151], ["Te", "2i", 0.364, 0.0279, 0.7552], ["O", "2i", 0.0104, 0.8726, 0.7044], ["O", "2i", 0.14, 0.6838, 0.0665], ["O", "2i", 0.3874, 0.1504, 0.0699], ["F", "2i", 0.1762, 0.4606, 0.708], ["F", "2i", 0.3897, 0.8019, 0.5224]], "relaxed_in": "r²SCAN+rVV10", "starting_structure": "a calculated one from the Materials Project"}, "values": {"net_doping_per_cm3": [1e+18, 1e+19, 1e+20, 1e+21], "seebeck_coefficient_microvolt_per_K": {"300 K": [-564, -368, -187, -67], "600 K": [-674, -476, -283, -116], "900 K": [-727, -529, -333, -148]}, "seebeck_coefficient_with_scattering_by_density_of_states_microvolt_per_K": {"300 K": [-493, -297, -119, -28], "600 K": [-594, -397, -206, -56], "900 K": [-655, -456, -262, -88]}, "seebeck_coefficient_by_axis_microvolt_per_K": {"best conducting": {"300 K": [-570, -374, -192, -62], "600 K": [-672, -474, -280, -107], "900 K": [-720, -522, -325, -138]}, "second": {"300 K": [-554, -358, -175, -64], "600 K": [-655, -458, -264, -146], "900 K": [-710, -512, -362, -175]}, "third": {"300 K": [-566, -370, -192, -80], "600 K": [-700, -502, -311, -101], "900 K": [-758, -559, -317, -134]}}, "conductivity_over_relaxation_time_1e18_per_ohm_m_s": {"300 K": [0.028, 0.28, 2.7, 22], "600 K": [0.024, 0.23, 2.3, 19], "900 K": [0.02, 0.19, 1.9, 16]}, "conductivity_over_relaxation_time_by_axis_1e18_per_ohm_m_s": {"best conducting": {"300 K": [0.04, 0.4, 3.9, 33], "600 K": [0.035, 0.35, 3.4, 28], "900 K": [0.028, 0.28, 2.8, 23]}, "second": {"300 K": [0.026, 0.26, 2.5, 16], "600 K": [0.02, 0.2, 1.9, 16], "900 K": [0.015, 0.15, 1.5, 14]}, "third": {"300 K": [0.017, 0.16, 1.6, 16], "600 K": [0.016, 0.16, 1.6, 14], "900 K": [0.015, 0.15, 1.5, 12]}}, "fermi_level_above_the_conduction_band_bottom_eV": {"300 K": [-0.1, -0.04, 0.03, 0.17], "600 K": [-0.27, -0.15, -0.03, 0.14], "900 K": [-0.47, -0.29, -0.11, 0.11]}, "conductivity_mass_in_electron_masses": {"300 K": [1.0, 1.0, 1.1, 1.3], "600 K": [1.2, 1.2, 1.2, 1.5], "900 K": [1.4, 1.4, 1.5, 1.7]}, "seebeck_mass_in_electron_masses": {"300 K": [1.7, 1.7, 1.8, 2.3], "600 K": [2.0, 2.0, 2.1, 2.2], "900 K": [2.0, 2.0, 2.0, 2.0]}, "highest_power_factor_over_relaxation_time_1e10_W_per_m_K2_s": {"300 K": 11, "600 K": 28, "900 K": 37}, "doping_at_that_power_factor_per_cm3": {"300 K": 4e+20, "600 K": 6e+20, "900 K": 7e+20}, "seebeck_coefficient_at_that_power_factor_microvolt_per_K": {"300 K": -104, "600 K": -151, "900 K": -174}, "gap_of_these_bands_eV": 3.77}, "ground_state": {"method": "r²SCAN+rVV10", "program": "dft", "energy_above_hull_meV_per_atom": 0, "magnetic_order": "none"}, "notes_on_the_results": {"notes": ["The bands have a gap of 3.77 eV, against a gap of 3.84 eV without spin–orbit coupling.", "Within 0.3 eV of their bottom, the conduction bands have minima at a point near k = (0.18, −0.13, 0.43) (2 valleys) and at the zone-boundary point k = (0.5, −0.5, 0) (one valley, 0.24 eV higher). Here k is in the reciprocal axes of the conventional cell. Valleys with a barrier of under 15 meV between them count as one."], "on_the_method": {"known_error": "In our only tests with gaps over 1 eV in r²SCAN, on three oxides and TiCoSb, whose gaps reach 2.2 eV, it fell short of all 14 measured coefficients, typically by a third."}}, "run_times": {"this_property": ["r²SCAN single point (14 atoms, 48 k-points): 10 s on 4 vCPUs (AMD EPYC).", "r²SCAN single point (14 atoms, 210 k-points): 9 s on 16 vCPUs (AMD EPYC).", "r²SCAN single point with band energies (14 atoms, 48 k-points, bands at 179 k-points): 11 s on 16 vCPUs (AMD EPYC).", "r²SCAN single point with band energies, 2 runs (14 atoms, 48 k-points): 11 s (bands at 15 k-points) and 12 s (bands at 38 k-points) on 4 vCPUs (AMD EPYC).", "r²SCAN+SOC single point with band energies, 4 runs (14 atoms, 48 k-points): from 14 s (bands at 27 k-points) to 52 s (bands at 153 k-points) on 16 vCPUs, summing to 2.1 min.", "BoltzTraP2, band interpolation and Boltzmann transport (14 atoms, 9 bands, 399 irreducible k-points): 7 s on 4 vCPUs (AMD EPYC).", "BoltzTraP2, band interpolation and search for valleys (14 atoms, 9 bands, 399 irreducible k-points): 4 s on 4 vCPUs (AMD EPYC).", "Together these used 42 vCPU-minutes."]}}